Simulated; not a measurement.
{"formula": "FeRh5Al4", "space_group": "P4/mmm", "property": "magnetocrystalline anisotropy and orbital moments", "method": {"name": "r²SCAN with spin–orbit coupling, in the projected form, by second variation, summed by tetrahedra", "program": "dft", "known_error": "On 20 ferromagnetic metals in our tests, given their measured structures and orders, it had the measured easy direction for 16 and the anisotropy constant within a factor of two for 10, but another order can reverse its sign. r²SCAN has no unique form for spins that can tilt. On 60 random magnets with small cells, in the DFT code but with smearing, older PAW data and coarser k-meshes, the spin–orbit part in its multicollinear form, which we trust less, differed from the projected form's by a median of 21%, and had the other sign for 6. In the projected form, second variation came within 10% of self-consistent runs for 56 of the 58 of those that had both."}, "notes": ["The anisotropy is for 0 K, and includes the dipolar energy. We haven't tested the orbital moments against measurements.", "An element's sites are numbered as they come in the structure.", "The remaining notes are on the crystal's structure and ground state.", "r²SCAN puts the magnetic metals Cr, Fe and Co too low in energy beside many of their compounds, so one that has been made can seem unstable, most of all where that element is among its competing phases.", "r²SCAN can give a metal moments that are too large, or that the real one lacks, and can choose the wrong order."], "structure": {"cell": {"a": 2.976, "c": 14.947}, "sites": [["Fe", "1a", 0, 0, 0], ["Rh", "1d", 0.5, 0.5, 0.5], ["Rh", "2h", 0.5, 0.5, 0.102], ["Rh", "2h", 0.5, 0.5, 0.3013], ["Al", "2g", 0, 0, 0.1997], ["Al", "2g", 0, 0, 0.4]], "relaxed_in": "r²SCAN", "starting_structure": "a calculated one from the Alexandria database"}, "values": {"anisotropy_constant_MJ_per_m3": -0.24, "anisotropy_energy_meV_per_magnetic_atom": -0.2, "easy_plane_at_right_angles_to": "c", "direction_is_clear_of_the_k_point_error": true, "field_that_turns_it_out_of_the_plane_T": 1.6, "spin_magnetisation_T": 0.38, "orbital_moments_μB": {"spins along c": {"Fe": 0.05, "Rh2": 0.03}, "spins along a": {"Fe": 0.052, "Rh2": 0.028}}}, "ground_state": {"method": "r²SCAN", "program": "dft", "energy_above_hull_meV_per_atom": 10, "magnetic_order": "ferromagnetic"}, "notes_on_the_results": {"notes": ["Spin–orbit coupling is added to the collinear state by second variation. In r²SCAN the spin moments within atomic spheres are Fe 3.42, Rh2 0.53 μB. The magnetic atoms are taken to be those of Fe.", "The spins lie in the plane at right angles to c. Along c they cost 0.199 meV per magnetic atom more, so K = −0.241 MJ/m³, to within about 0.031 from the k-points and how they are summed.", "In meV per magnetic atom, the energy along a less that along c is made of −0.040 from spin–orbit coupling in second variation with smearing, −0.008 from removing the smearing and −0.151 from the dipolar fields between the atoms (without a sample's shape). Half the change in each element's spin–orbit energy is Fe −0.027, Rh −0.015, Al +0.003. That splits what two elements cause together equally between them, and would add up to the first part if second order were exact.", "Orbital moments are means over a site's atoms, projected on orthogonalised (Löwdin) atomic orbitals, in second variation, and positive where parallel to the atom's spin.", "As a magnet it has no easy axis, and so no magnetic hardness.", "The dipolar part is summed over the spin density of the run without spin–orbit coupling. It leaves out each atom's field on itself, taking an atom to be all the points that lie nearest to it.", "In its projected form, r²SCAN sees the spin density only along the direction that is being tested, so a tilt of the spins away from that direction has no exchange field.", "The finest k-mesh has 4,056 points. The directions' energies are summed on it by tetrahedra, which have no smearing but converge more slowly with the k-mesh. The density, the spin and orbital moments and the elements' shares have a Gaussian smearing of 0.1 eV. The PAW data and the cutoff, of 561 eV, are the defaults of the DFT code."]}, "run_times": {"this_property": ["r²SCAN single point (10 atoms, 507 k-points, spin-polarised): 22 s on 4 vCPUs (Intel Xeon).", "NumPy and SciPy, dipolar sum over the spin density: 5 s on 4 vCPUs (Intel Xeon).", "r²SCAN single point with force-theorem magnetic anisotropy, continued from the converged state (10 atoms, 507 k-points, 4,056-point k-mesh for the non-self-consistent bands, spin-polarised): 4.2 min on 4 vCPUs (Intel Xeon).", "Together these used 19 vCPU-minutes."]}}